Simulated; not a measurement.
{"formula": "LaNi2B", "space_group": "P6_222", "property": "plasma frequency and Fermi velocity", "method": {"name": "r²SCAN", "program": "The DFT code and BoltzTraP2 26.3.1", "known_error": "In our tests on 28 metals, its plasma frequencies missed the measured ones by 13% in the median and were mostly too high, most of all in the magnets Fe and FeSn, at 1.7 and 2.6 times the measured."}, "notes": ["BoltzTraP2 interpolated the bands from 114 irreducible k-points. The sums over the Fermi surface are at 300 K, without spin–orbit coupling. The plasma frequency is Drude's, unscreened. All electrons are taken to have one mean free path λ, which isn't calculated. Correlations that make electrons heavier are left out."], "structure": {"cell": {"a": 5.503, "c": 6.585}, "sites": [["La", "3c", 0.5, 0, 0], ["Ni", "6i", 0.1347, 0.2694, 0], ["B", "3d", 0.5, 0, 0.5]], "relaxed_in": "r²SCAN", "starting_structure": "a calculated one from the Alexandria database"}, "values": {"plasma_frequency_eV": 2.48, "rms_fermi_velocity_1e5_m_per_s": 2.63, "resistivity_times_mean_free_path_1e-16_ohm_m2": 22.9, "lowest_plasma_frequency_eV": 2.34, "highest_plasma_frequency_eV": 2.75, "resistivity_times_mean_free_path_along_best_axis_1e-16_ohm_m2": 18.3, "resistivity_times_mean_free_path_along_worst_axis_1e-16_ohm_m2": 26.1}, "ground_state": {"method": "r²SCAN", "program": "dft", "energy_above_hull_meV_per_atom": 72, "magnetic_order": "none"}, "notes_on_the_results": {"notes": ["The plasma frequency is 2.34 eV in the ab plane and 2.75 along c, with a root mean square of 2.48. On their own k-mesh, these sums have 0.49 states per eV and atom at the Fermi level.", "The resistivity times λ is 26.1 × 10⁻¹⁶ Ω m² in the ab plane and 18.3 along c, with a harmonic mean of 22.9."]}, "run_times": {"this_property": ["r²SCAN single point with band energies (12 atoms, 294 k-points, bands at 48 k-points): 46 s on 4 vCPUs (Intel Xeon).", "r²SCAN single point with band energies, 2 runs (12 atoms, 294 k-points): 21 s (bands at 114 k-points) and 60 s (bands at 320 k-points) on 16 vCPUs (Intel Xeon).", "BoltzTraP2, band interpolation and Boltzmann transport, 2 runs (12 atoms, 7 bands): 4 s (48 irreducible k-points) and 4 s (114 irreducible k-points) on 4 vCPUs.", "Together these used 25 vCPU-minutes."]}}